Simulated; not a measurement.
{"formula": "Mg4ZnGa2", "space_group": "Cmcm", "property": "plasma frequency and Fermi velocity", "method": {"name": "r²SCAN", "program": "The DFT code and BoltzTraP2 26.3.1", "known_error": "In our tests on 28 metals, its plasma frequencies missed the measured ones by 13% in the median and were mostly too high, most of all in the magnets Fe and FeSn, at 1.7 and 2.6 times the measured."}, "notes": ["BoltzTraP2 interpolated the bands from 2496 irreducible k-points. The sums over the Fermi surface are at 300 K, without spin–orbit coupling. The plasma frequency is Drude's, unscreened. All electrons are taken to have one mean free path λ, which isn't calculated. Correlations that make electrons heavier are left out."], "values": {"plasma_frequency_eV": 5.45, "rms_fermi_velocity_1e5_m_per_s": 8.16, "resistivity_times_mean_free_path_1e-16_ohm_m2": 14.5, "lowest_plasma_frequency_eV": 5.02, "highest_plasma_frequency_eV": 5.68, "resistivity_times_mean_free_path_along_best_axis_1e-16_ohm_m2": 13.6, "resistivity_times_mean_free_path_along_worst_axis_1e-16_ohm_m2": 16.1}, "structure": {"cell": {"a": 4.345, "b": 8.813, "c": 14.307}, "sites": [["Mg", "4a", 0, 0, 0], ["Mg", "4c", 0, 0.3152, 0.25], ["Mg", "8f", 0, 0.3754, 0.6415], ["Zn", "4c", 0, 0.0001, 0.25], ["Ga", "8f", 0, 0.3042, 0.0549]], "relaxed_in": "r²SCAN", "starting_structure": "a calculated one from the Alexandria database"}, "ground_state": {"method": "r²SCAN", "program": "dft", "energy_above_hull_meV_per_atom": 98, "magnetic_order": "none"}, "notes_on_the_results": {"notes": ["The plasma frequency is 5.68 eV along a, 5.63 along c and 5.02 along b, with a root mean square of 5.45. On their own k-mesh, these sums have 0.33 states per eV and atom at the Fermi level.", "The resistivity times λ is 13.6 × 10⁻¹⁶ Ω m² along a, 13.9 along c and 16.1 along b, with a harmonic mean of 14.5."]}, "run_times": {"this_property": ["r²SCAN single point with band energies, 10 runs (14 atoms, 225 k-points): from 13 s (bands at 68 k-points) to 54 s (bands at 1,248 k-points) on 16 vCPUs, summing to 5.1 min.", "BoltzTraP2, band interpolation and Boltzmann transport, 5 runs (14 atoms, 8 bands): from 7 s (68 irreducible k-points) to 34 s (2,496 irreducible k-points) on 4 vCPUs (AMD EPYC), summing to 67 s.", "Together these used 86 vCPU-minutes."]}}